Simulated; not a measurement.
{"formula": "Sc6Si2BiSe3", "space_group": "C2/m", "property": "Bader charges", "method": {"name": "r²SCAN, with Bader's analysis of the density", "program": "our DFT code", "known_error": "In our tests on over 100 crystals, our DFT code's and VASP's mean charges of an element differed by 0.01 e in the median, and by about 0.3 e at most, in perchlorates, where our DFT code's match a calculation with all the electrons."}, "notes": ["A Bader charge is not an oxidation state: in a salt it's usually smaller, and in an alloy it also counts how the atoms share the space.", "Our own script averages the atoms' charges, and gives any maximum of the density on a bond between two like atoms of a non-metal or metalloid to those atoms.", "Electrons between the atoms, as in an electride, count as an atom's unless the density has a maximum there.", "The values leave out spin–orbit coupling."], "values": {"mean_charges_e": {"Sc": 1.61, "Si": -1.94, "Bi": -1.47, "Se": -1.43}, "mean_basin_volumes_Å3": {"Sc": 11.7, "Si": 31.1, "Bi": 36.1, "Se": 30.8}}, "structure": {"cell": {"a": 17.214, "b": 3.925, "c": 7.947, "beta": 103.54}, "sites": [["Sc", "4i", 0.1718, 0, 0.5763], ["Sc", "4i", 0.1738, 0, 0.1057], ["Sc", "4i", 0.492, 0, 0.732], ["Si", "4i", 0.3322, 0, 0.6632], ["Bi", "2a", 0, 0, 0], ["Se", "2c", 0, 0, 0.5], ["Se", "4i", 0.3359, 0, 0.166]], "relaxed_in": "r²SCAN", "starting_structure": "a calculated one from the Alexandria database"}, "ground_state": {"method": "r²SCAN", "program": "our DFT code", "energy_above_hull_meV_per_atom": 57, "magnetic_order": "none"}, "run_times": {"this_property": ["Our DFT code, r²SCAN single point with Bader charges (12 atoms, 405 k-points): 26 s on 16 vCPUs (AMD EPYC)."]}}